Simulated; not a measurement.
{"formula": "Sc9Al3O2", "space_group": "P-3m1", "property": "magnetic ground state among collinear orders", "method": {"name": "r²SCAN", "program": "dft", "known_error": "On metals with no moment on V to Ni or in an f shell in our tests, it told rightly whether a magnet has a net moment or is an antiferromagnet in 4 of 7, gave moments to 7 of 18 that have no magnetic order, and made weak magnets' moments several times too large. Its competing phases and elements may have used one too. Put on one zero, their energies agreed within 0.13 meV per atom in nine of ten, but about one magnetic run in fifty ended in another state."}, "notes": ["The moments are spins alone, and a site's is that within a sphere whose radius is about 0.4 of its atom's shortest bond.", "A label such as Sc1 counts that element's sites, in the structure's order.", "The polarisation is averaged over about 0.1 eV."], "caution": "Some of these results are doubtful; see the notes after them.", "structure": {"cell": {"a": 6.226, "c": 7.624}, "sites": [["Sc", "3e", 0.5, 0, 0], ["Sc", "6i", 0.1663, 0.8337, 0.333], ["Al", "1a", 0, 0, 0], ["Al", "2d", "1/3", "2/3", 0.6658], ["O", "2d", "1/3", "2/3", 0.1614]], "relaxed_in": "r²SCAN", "starting_structure": "a calculated one from the Alexandria database"}, "values": {"magnetic_order": "ferromagnetic", "kind_of_order_is_decided_in_this_method": true, "net_moment_μB_per_formula_unit": 3.64, "magnetisation_T": 0.17, "site_moments_μB": {"Sc1": 0.05, "Sc2": 0.24}, "spin_polarisation_at_fermi_level_percent": 13, "list_of_orders": [{"order": "parallel spins", "energy_meV_per_magnetic_atom": 0}, {"order": "spins opposed in none of the bridged Sc2–Sc2 pairs at 3.12 Å and 1/5 of the Sc2–Sc2 pairs at 5.39 Å", "energy_meV_per_magnetic_atom": 6.3}, {"order": "spins opposed in 2/3 of the bridged Sc2–Sc2 pairs at 3.12 Å and 73% of the Sc2–Sc2 pairs at 5.39 Å", "energy_meV_per_magnetic_atom": 9.6}]}, "ground_state": {"method": "r²SCAN", "program": "dft", "energy_above_hull_meV_per_atom": 18}, "notes_on_the_results": {"notes": ["By their coarse meshes of k-points, the list's energies can be several meV off.", "DFT often gives a metal weak moments that the real one lacks, so this one's may not be real.", "This is the lowest state found from 11 collinear starts. The list's distances and energies, per magnetic atom, are from rougher runs with fewer k-points, on the structure relaxed from parallel spins. With the full k-points, and relaxed only where that promised a gain, the best other state lies 6.2 meV per magnetic atom higher. The list leaves out the state without moments, which lies at +23. The atoms that count as magnetic here are 2/3 of the Sc."]}}